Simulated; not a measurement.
{"formula": "SbP2O6F", "space_group": "C2/c", "property": "electric field gradients and quadrupole couplings", "method": {"name": "r²SCAN", "program": "dft", "known_error": "In our tests on 74 crystals, 83 quadrupole couplings of various elements lay typically 10% from the measured ones, and within 25% four times in five, though small ones can be far off."}, "notes": ["The gradients are for atoms at rest. Vzz is the tensor's principal value of largest size. A coupling is the size of eQVzz/h, for the isotope's tabulated quadrupole moment Q (Stone, IAEA, INDC(NDS)-0833, 2021). A site's number counts its element's sites in the structure's order.", "Spin–orbit coupling is left out, which can move the gradients at and beside Sb. In our tests it moved some heavy elements' by next to nothing, and Bi's in Bi₂Se₃ by over half.", "The remaining notes are on the crystal's structure and ground state.", "The gap in r²SCAN is typically 20 to 30% too narrow, by our tests."], "caution": "The crystal's structure or ground state is in some doubt; see the notes after the results.", "values": {"sites": {"Sb": {"Vzz_1e21_V_per_m2": -24.8, "asymmetry": 0.39, "Vzz_axis": "along b", "isotope": "121Sb", "quadrupole_coupling_size_MHz": 326, "highest_NQR_line_MHz": 95.2}, "P": {"Vzz_1e21_V_per_m2": -6.76, "asymmetry": 0.6}, "O1": {"Vzz_1e21_V_per_m2": 11.8, "asymmetry": 0.19, "isotope": "17O", "quadrupole_coupling_size_MHz": 7.3, "highest_NQR_line_MHz": 2.18}, "O2": {"Vzz_1e21_V_per_m2": 8.31, "asymmetry": 0.22, "isotope": "17O", "quadrupole_coupling_size_MHz": 5.14, "highest_NQR_line_MHz": 1.53}, "O3": {"Vzz_1e21_V_per_m2": 13.4, "asymmetry": 0.46, "isotope": "17O", "quadrupole_coupling_size_MHz": 8.28, "highest_NQR_line_MHz": 2.39}, "F": {"Vzz_1e21_V_per_m2": 14.2, "asymmetry": 0.02}}}, "structure": {"cell": {"a": 13.266, "b": 11.79, "c": 4.379, "beta": 116.12}, "sites": [["Sb", "4e", 0, 0.2394, 0.25], ["P", "8f", 0.2348, 0.0802, 0.5316], ["O", "8f", 0.1121, 0.1094, 0.4162], ["O", "8f", 0.1782, 0.3378, 0.265], ["O", "8f", 0.2485, 0.4583, 0.7903], ["F", "4e", 0, 0.7906, 0.25]], "relaxed_in": "r²SCAN", "starting_structure": "a calculated one from the Alexandria database"}, "ground_state": {"method": "r²SCAN", "program": "dft", "energy_above_hull_meV_per_atom": 41, "magnetic_order": "none"}, "notes_on_the_results": {"notes": ["By Löwdin's projections, Sb's p orbital along the axis of Vzz holds 0.62 electrons, and the two across it 0.44 each on average. These counts move charge from anions to cations, so they compare only between sites with like neighbours, and to about 0.03 electron. In our tests an imbalance of under 0.2 electron followed the gradient poorly.", "The remaining notes are on the crystal's structure and ground state.", "The crystal's relaxation moved far from the starting structure."]}, "run_times": {"this_property": ["r²SCAN single point with electric field gradients (20 atoms, 135 k-points): 8 s on 16 vCPUs (AMD EPYC).", "r²SCAN single point (20 atoms, 135 k-points): 13 s on 16 vCPUs (AMD EPYC).", "Together these used 5.6 vCPU-minutes."]}}